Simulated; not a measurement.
{"formula": "Ni4Zn3Ga", "space_group": "Pmma", "property": "plasma frequency and Fermi velocity", "method": {"name": "r²SCAN", "program": "The DFT code and BoltzTraP2 26.3.1", "known_error": "In our tests on 28 metals, its plasma frequencies missed the measured ones by 13% in the median and were mostly too high, most of all in the magnets Fe and FeSn, at 1.7 and 2.6 times the measured."}, "notes": ["BoltzTraP2 interpolated the bands from 472 irreducible k-points. The sums over the Fermi surface are at 300 K, without spin–orbit coupling. The plasma frequency is Drude's, unscreened. All electrons are taken to have one mean free path λ, which isn't calculated. Correlations that make electrons heavier are left out."], "caution": "The crystal's structure or ground state is in some doubt; see the notes after the results.", "structure": {"cell": {"a": 8.287, "b": 5.369, "c": 4.191}, "sites": [["Ni", "4g", 0, 0.2519, 0], ["Ni", "4k", 0.25, 0.2523, 0.4245], ["Zn", "2c", 0, 0, 0.5], ["Zn", "2e", 0.25, 0, 0.9322], ["Zn", "2f", 0.25, 0.5, 0.9327], ["Ga", "2d", 0, 0.5, 0.5]], "relaxed_in": "r²SCAN", "starting_structure": "a calculated one from the Alexandria database"}, "values": {"plasma_frequency_eV": 5.44, "rms_fermi_velocity_1e5_m_per_s": 6.17, "resistivity_times_mean_free_path_1e-16_ohm_m2": 10.8, "lowest_plasma_frequency_eV": 4.47, "highest_plasma_frequency_eV": 6.1, "resistivity_times_mean_free_path_along_best_axis_1e-16_ohm_m2": 8.23, "resistivity_times_mean_free_path_along_worst_axis_1e-16_ohm_m2": 17.0}, "ground_state": {"method": "r²SCAN", "program": "dft", "energy_above_hull_meV_per_atom": 6, "magnetic_order": "none"}, "notes_on_the_results": {"notes": ["The plasma frequency is 6.10 eV along c, 5.63 along a and 4.47 along b, with a root mean square of 5.44. On their own k-mesh, these sums have 0.35 states per eV and atom at the Fermi level.", "The resistivity times λ is 8.23 × 10⁻¹⁶ Ω m² along c, 10.3 along a and 17.0 along b, with a harmonic mean of 10.8.", "The remaining notes are on the crystal's structure and ground state.", "Another structure of this formula, one from our own calculations in space group Cmcm, lies 5 meV per atom below the crystal."]}, "run_times": {"this_property": ["r²SCAN single point with band energies, 5 runs (16 atoms, 240 k-points): from 16 s (bands at 210 k-points) to 50 s (bands at 320 k-points) on 16 vCPUs, summing to 2.9 min.", "BoltzTraP2, band interpolation and Boltzmann transport, 3 runs (16 atoms, 12 bands): from 7 s (80 irreducible k-points) to 12 s (472 irreducible k-points) on 4 vCPUs (AMD EPYC), summing to 29 s.", "Together these used 48 vCPU-minutes."]}}